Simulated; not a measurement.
{"formula": "Sr2Pd2Sn3", "space_group": "C2/m", "property": "Bader charges", "method": {"name": "r²SCAN, with Bader's analysis of the density", "program": "our DFT code", "known_error": "In our tests on over 100 crystals, our DFT code's and VASP's mean charges of an element differed by 0.01 e in the median, and by about 0.3 e at most, in perchlorates, where our DFT code's match a calculation with all the electrons."}, "notes": ["Sites are numbered by element in the order of the structure's list, and are given only where an element's atoms differ by 0.05 e or more.", "A Bader charge is not an oxidation state: in a salt it's usually smaller, and in an alloy it also counts how the atoms share the space.", "Our own script averages the atoms' charges, and gives any maximum of the density on a bond between two like atoms of a non-metal or metalloid to those atoms.", "Electrons between the atoms, as in an electride, count as an atom's unless the density has a maximum there.", "The values leave out spin–orbit coupling."], "structure": {"cell": {"a": 11.539, "b": 4.46, "c": 7.789, "beta": 117.77}, "sites": [["Sr", "4i", 0.3574, 0, 0.2192], ["Pd", "4i", 0.3691, 0, 0.7793], ["Sn", "2a", 0, 0, 0], ["Sn", "4i", 0.1336, 0, 0.4478]], "relaxed_in": "r²SCAN", "starting_structure": "a calculated one from the Alexandria database"}, "values": {"mean_charges_e": {"Sr": 1.34, "Pd": -0.95, "Sn": -0.26}, "charges_of_unlike_sites_e": {"Sn1": -0.39, "Sn2": -0.19}, "mean_basin_volumes_Å3": {"Sr": 20.5, "Pd": 25.0, "Sn": 28.8}}, "ground_state": {"method": "r²SCAN", "program": "our DFT code", "energy_above_hull_meV_per_atom": 90, "magnetic_order": "none"}, "run_times": {"this_property": ["Our DFT code, r²SCAN single point with Bader charges (7 atoms, 525 k-points): 10 s on 16 vCPUs (AMD EPYC)."]}}